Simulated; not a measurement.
{"formula": "MgFeO(BO3)", "space_group": "Pnma", "property": "magnetic ground state among collinear orders", "method": {"name": "r²SCAN+U (U = 2.5 eV on Fe)", "program": "dft", "known_error": "On oxides and halides with a U in our tests, it told rightly whether a magnet has a net moment or is an antiferromagnet in 158 of 184, missed measured ordered moments by 0.3 μB on average, and gave an order to 10 of 11 that really have none. Its competing phases and elements may have used any of our builds. Put on one zero, their energies agreed within 0.13 meV per atom in nine of ten, but about one magnetic run in fifty ended in another state."}, "notes": ["The moments are spins alone, and a site's is that within a sphere whose radius is about 0.4 of its atom's shortest bond.", "A label such as O1 counts that element's sites, in the structure's order.", "In our tests on oxides, the gap in r²SCAN with a U missed measured ones by 0.5 eV on average, and was about as often too wide as too narrow."], "caution": "Some of these results are doubtful; see the notes after them.", "values": {"magnetic_order": "antiferromagnetic", "kind_of_order_is_decided_in_this_method": true, "net_moment_μB_per_formula_unit": 0.0, "site_moments_μB": {"Fe": [3.97, -3.97], "O1": [0.11, -0.11], "O4": [0.06, -0.06]}, "list_of_orders": [{"order": "the ground state's order (spins opposed in half of the Fe–Fe pairs at 2.98 Å, half at 5.53 Å and none at 5.75 Å)", "energy_meV_per_magnetic_atom": -14.6}, {"order": "spins opposed in half of the Fe–Fe pairs at 2.98 Å, half at 5.53 Å and half at 5.75 Å", "energy_meV_per_magnetic_atom": -14.0}, {"order": "spins opposed in half of the Fe–Fe pairs at 2.98 Å, half at 5.53 Å and all at 5.75 Å", "energy_meV_per_magnetic_atom": -13.5}, {"order": "spins opposed in none of the Fe–Fe pairs at 2.98 Å, all at 5.53 Å and all at 5.75 Å", "energy_meV_per_magnetic_atom": -2.8}, {"order": "parallel spins", "energy_meV_per_magnetic_atom": 0}, {"order": "spins opposed in all of the Fe–Fe pairs at 2.98 Å, none at 5.53 Å and all at 5.75 Å", "energy_meV_per_magnetic_atom": 5.0}]}, "structure": {"cell": {"a": 9.279, "b": 3.099, "c": 9.394}, "sites": [["Mg", "4c", 0.1023, 0.25, 0.1858], ["Fe", "4c", 0.116, 0.25, 0.5721], ["B", "4c", 0.1678, 0.25, 0.8724], ["O", "4c", 0.008, 0.25, 0.3853], ["O", "4c", 0.0236, 0.25, 0.8665], ["O", "4c", 0.24, 0.25, 0.0031], ["O", "4c", 0.248, 0.25, 0.7465]], "relaxed_in": "r²SCAN+U (U = 2.5 eV on Fe)", "starting_structure": "a calculated one from the Materials Project"}, "ground_state": {"method": "r²SCAN+U", "program": "dft", "energy_above_hull_meV_per_atom": 8}, "notes_on_the_results": {"notes": ["By their coarse meshes of k-points, the list's energies can be several meV off.", "Spins are opposed in half of the Fe–Fe pairs at 2.98 Å and in all at 3.10 Å. The spins form (010) layers 1.5 Å apart, two up and two down.", "This is the lowest state found from 11 collinear starts. The list's distances and energies, per Fe, are from rougher runs with fewer k-points, on the structure relaxed from parallel spins. With the two compared states relaxed and with the full k-points, this state lies 18.6 meV per Fe below parallel spins. The list leaves out further states, from −1.4 up."]}}